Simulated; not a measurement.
{"formula": "Tl3AsPo3", "space_group": "R3m", "property": "optical response and colour of a metal", "method": {"name": "r²SCAN+rVV10", "program": "dft", "known_error": "In our tests on 21 metals, its reflectance near 633 nm missed the measured one by 4 percentage points in the median, but by 19 to 28 in copper, TiN and AuAl₂, and in an earlier test by 38 in VN."}, "notes": ["The spectrum is that of independent particles, without local fields or spin–orbit coupling. The free electrons' damping isn't calculated, but taken as 0.1 eV. The transitions between bands are smeared by 0.1 eV, and their lifetimes, which would smooth peaks and dips, are left out.", "A reflectance is a flat surface's at normal incidence, and the colour is that of its mirror reflection in daylight. They and ε are means over polarisations. The film is free-standing and has that mean ε, and the sunlight is AM1.5G. The sphere is far smaller than the wavelength, and a value for a range is a mean over photon energy.", "The remaining notes are on the crystal's structure and ground state.", "Nearly all the compounds of Po from which the hull is built are copies of like elements' compounds, so a missing competing phase is likelier than usual."], "caution": "Some of these results are doubtful; see the notes after them.", "structure": {"cell": {"a": 10.772, "c": 7.288}, "sites": [["Tl", "9b", 0.1307, 0.8693, 0], ["As", "3a", 0, 0, 0.644], ["Po", "9b", 0.1293, 0.8707, 0.4712]], "relaxed_in": "r²SCAN+rVV10", "starting_structure": "a guess, made by putting other elements into another crystal's structure, with its cell estimated from like compounds, by learned potentials and a fit to DFT's volumes"}, "values": {"unscreened_plasma_energy_of_free_electrons_eV": null, "polarisation_of_plasmon_and_onset": "none, as they are those of the mean ε", "lowest_plasmon_eV": null, "interband_onset_eV": null, "reflectance_percent": {"450 nm": 49, "550 nm": 47, "633 nm": 46, "650 nm": 45}, "permittivity_at_633_nm": {"ε1": 14, "ε2": 16}, "interband_ε2": {"0.5 eV": 3.7, "0.75 eV": 5.9, "1 eV": 8.9, "1.25 eV": 9.9, "1.5 eV": 15, "2 eV": 17, "3 eV": 16, "5 eV": 8.1}, "colour_CIELAB": {"L*": 74, "a*": -1, "b*": -2, "C*": 2}, "sunlight_absorbed_by_an_opaque_piece_percent": 54, "daylight_through_a_10_nm_film_percent": 23, "width_of_hyperbolic_range_eV": 0.0, "absorption_of_a_small_sphere_in_water_um2_per_um3": {"400 to 700 nm": 10, "700 to 1350 nm": 2.5}, "mean_interband_ε2_from_800_to_2500_nm": 8.8}, "ground_state": {"method": "r²SCAN+rVV10", "program": "dft", "energy_above_hull_meV_per_atom": 64, "magnetic_order": "none"}, "notes_on_the_results": {"notes": ["In this method it is a semimetal, whose few free carriers depend on how the Fermi level is smeared. Their plasma energy comes out about 0.6 eV (0.5 across c and 0.6 along c), which is too rough to count as a value, and the plasmon gets none either.", "Up to 8 eV, the mean ε₂ of the transitions between bands has a local peak of 20 at 2.5 eV. It is already over 1 at 0.3 eV, the lowest energy that is looked at, so no onset is given.", "At 633 nm, depending on the polarisation, it reflects 47% across c and 44% along c, a contrast of 3 points.", "The absorption of a small sphere of it in water has no strong, clear peak between 0.5 and 5 eV, but rises to 63 μm² per μm³ by 5 eV. The sphere's plasmon needs ε₁ near −3.5 and a small ε₂.", "From 3.55 eV to 3.61 eV, ε₁ is negative for one polarisation and positive for another. But to count as hyperbolic it has to be larger in size than ε₂ in both, and no such range is 0.05 eV wide. Within that stretch it comes nearest at 3.57 eV, where ε is 0.44 + 16i across c and −0.51 + 16i along c.", "The remaining notes are on the crystal's structure and ground state.", "The ground state's bands, in r²SCAN+rVV10, touch or overlap only slightly, and that functional can close a real gap.", "Spin–orbit coupling takes the ground state's density of states at the Fermi level from 0.04 to 0.07 per eV per atom."]}, "run_times": {"this_property": ["r²SCAN+rVV10 single point with independent-particle optics (7 atoms, 224 k-points, 65 empty bands, k·p interpolation between the k-points): 39 min on 4 vCPUs (Intel Xeon)."]}}